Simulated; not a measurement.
{"formula": "Cs4Pa3USe12", "space_group": "Im-3m", "property": "orbital make-up of the electronic states", "method": {"name": "r²SCAN+rVV10, with Löwdin's projections of the states", "program": "our DFT code", "known_error": "In our tests on 61 crystals, our DFT code and VASP agreed within 0.05 eV on a centre and 1 point on a share nine times in ten, but another choice of orbitals often changes a share by 10 to 60% of itself, and typically moves a centre by 0.1 eV, or by 0.3 for an early metal's d and 0.7 for a metal's p."}, "notes": ["Our DFT code projects the states on free atoms' orbitals, made orthogonal by Löwdin's method, and our own script averages over energy, so counts and shares are approximate.", "A shell's centre is the mean energy of the middle 80% of its filled states, over all its element's atoms, and its marks are the means around their 10% and 90% points. Its count includes its share of the bonds, so a formally empty shell has one too.", "Energies are from the valence-band top, and states are counted down to −12 eV, or −17 for Cs 5p, Pa 6d, U 6d and Se 4p. A shell may have gaps between its marks, so its centre is a mean and needn't be a level. Weight in a distant band can pull a mark far out, and the centre too.", "In reality the 5f states of Pa and U are much changed by spin–orbit coupling and by correlation, which are left out, so their figures are only a rough guide.", "The shares of the highest filled and the lowest empty state are means over any states that are degenerate with them. Those within 0.3 eV can differ, since a flatter band nearby can outweigh that state.", "The rest of the states lies in shells that aren't named, such as most elements' outer s, or in no orbital, as between the atoms. Most metals' empty p shells aren't projected on, so their neighbours' counts and shares take in part of that weight.", "The empty d shell of Cs isn't projected on, so the other atoms' shares take in part of that weight.", "The d shells of Pa and U are wide enough to take in part of the neighbours' states, so their weight in the filled states can be too high.", "These states are calculated without spin–orbit coupling, which would split Cs 5p and Se 4p.", "The remaining notes are on the crystal's structure and ground state.", "Few compounds of Pa have been made, so a missing competing phase is likelier than usual.", "A partly filled 5f shell has several states in r²SCAN, and a calculation can end in one that is up to 0.1 eV per atom above the lowest, with another gap and another ranking of the magnetic orders.", "The ground state's moments on uranium are the spins alone, without the orbital moments that spin–orbit coupling brings. The real moments on uranium, and their order, may be quite different, or they may vanish.", "r²SCAN puts the filled 5f levels of uranium too high and the empty ones too low, so the real gap may be much wider than r²SCAN's.", "With spin–orbit coupling a gap in r²SCAN+rVV10 is usually too narrow, so it needn't be nearer the real one than the gap without.", "r²SCAN+rVV10 can choose the wrong magnetic order, or give one to a crystal that really has none."], "caution": "The crystal's structure or ground state is in some doubt; see the notes after the results.", "structure": {"cell": {"a": 10.969}, "sites": [["Cs", "8c", 0.25, 0.25, 0.25], ["Pa", "6b", 0, 0.5, 0.5], ["U", "2a", 0, 0, 0], ["Se", "12d", 0.25, 0, 0.5], ["Se", "12e", 0.2492, 0, 0]], "relaxed_in": "r²SCAN+rVV10", "starting_structure": "a calculated one from the Alexandria database"}, "values": {"filled_shells": {"Cs 5p": {"electrons_per_atom": 6.0, "centre_eV": -7.85, "lower_mark_eV": -7.9, "upper_mark_eV": -7.7}, "Pa 6d": {"electrons_per_atom": 2.8, "centre_eV": null, "lower_mark_eV": null, "upper_mark_eV": -2.0}, "Pa 5f": {"electrons_per_atom": 1.7, "centre_eV": -1.57, "lower_mark_eV": -2.7, "upper_mark_eV": -0.8}, "U 6d": {"electrons_per_atom": 2.7, "centre_eV": null, "lower_mark_eV": null, "upper_mark_eV": -2.0}, "U 5f": {"electrons_per_atom": 2.9, "centre_eV": -1.18, "lower_mark_eV": -2.3, "upper_mark_eV": -0.6}, "Se 4p": {"electrons_per_atom": 4.4, "centre_eV": -2.04, "lower_mark_eV": -3.5, "upper_mark_eV": -0.8}}, "shares_within_0.3_eV_of_the_valence_band_top_percent": {"Se 4p": 93, "Pa 5f": 5, "U 5f": 2, "the rest": 1}, "shares_within_0.3_eV_of_the_conduction_band_bottom_percent": {"U 5f": 59, "Pa 5f": 21, "Se 4p": 13, "Pa 6d": 3, "the rest": 4}, "shares_of_the_highest_filled_state_percent": {"Se 4p": 100}, "shares_of_the_lowest_empty_state_percent": {"U 5f": 59, "Pa 5f": 25, "Se 4p": 9, "Pa 6d": 2, "the rest": 5}}, "ground_state": {"method": "r²SCAN+rVV10", "program": "our DFT code", "energy_above_hull_meV_per_atom": 1, "magnetic_order": "antiferromagnetic"}, "notes_on_the_results": {"notes": ["Part of Pa 6d lies far down, among the s bands, which pull its lower mark down to −12.3 eV, and can pull its centre too, which comes out at −4.21 eV, so neither is given as a value.", "Part of U 6d lies far down, among the s bands, which pull its lower mark down to −12.2 eV, and can pull its centre too, which comes out at −4.18 eV, so neither is given as a value.", "The highest energy at which Cs 5p holds most of the states is −7.74 eV, and the next band begins 3.40 eV above that.", "The remaining notes are on the crystal's structure and ground state.", "The ground state's band edges weren't searched for again with spin–orbit coupling, so its gap with that may be too wide."]}, "run_times": {"this_property": ["Our DFT code, r²SCAN+rVV10 single point with density of states (40 atoms, 48 k-points, 196-point k-mesh for the density of states, spin-polarised): 15 min on 16 vCPUs (Intel Xeon)."]}}